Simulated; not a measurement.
{"property": "XPS core-level shifts at a defect", "host": "cubic BN", "formula": "BN", "space_group": "F-43m", "defect": "a vacancy of B next to a vacancy of N", "symbol": "v_B–v_N(-2)", "charge": -2, "series": ["Core-level shifts of the host's atoms around native defects in cubic BN"], "method": "Every value is calculated by DFT, and not measured, in the plane-wave PAW program VASP 6.6.1. The cell has 216 sites, on a lattice from r²SCAN in our DFT code, with one mean-value k-point, a cutoff of 410 eV and the PAW files B_GW and N. The start is the lowest state of this charge in an earlier search of many sites, shapes and spins, in r²SCAN and HSE06. Its relaxation is in the meta-GGA r²SCAN, as a closed shell. That state's bonds, charges and core levels are used to choose at most three atoms, within 5.5 Å of the defect. On that structure, r²SCAN, the screened hybrid HSE06 and the GGA PBEsol give each one's binding energy as the difference of two total energies (ΔSCF), without and with a whole core hole. Its electron leaves the cell, the valence electrons relax, and the atoms and the other core electrons are held. The hole has no spin, and there is no spin–orbit coupling. Such an energy holds a constant of the PAW file, so only its shift is given, from a reference in the same supercell. Our own code aligns each cell with the perfect one by its far atoms' core levels, and takes out the potential of a charged defect's images, as Kumagai and Oba's point charges (Phys. Rev. B 89, 195205) in the crystal's calculated static permittivity. Bader charges are from critic2, with the smooth valence density summed in the whole density's basins, so they can differ from all-electron ones. The warm-ups start from neutral atoms' density, which in a charged cell draws a harmless warning from VASP's mixer (BRMIX).", "definitions": "A positive shift is to a higher binding energy. It's that between two peaks of one sample, with one Fermi level, in the limit of few defects. A defect that moves the Fermi level also moves all the peaks together, which isn't counted. A charged defect's own potential is counted, with no screening by free carriers or by a nearby defect of the other sign. The initial-state part is from the Kohn–Sham core level in the ground state, and the screening part is the rest, which is negative where the electrons screen the hole better than at the reference. The final state is the one that an SCF with a closed shell reached, and there are no satellites, widths or intensities. Few atoms lie beside a dilute defect, so a shift doesn't show that its peak could be seen. A small v is a vacancy.", "lab_check": "This method missed its lab check, whose mark was a mean miss of 25%. On 36 shifts of a host's atom with one or two known bonds changed, r²SCAN's mean miss was 0.63 eV, or 56% of the measured shifts' mean size (59% in HSE06 and 52% in PBEsol). Of the 34 that were measured at 0.3 eV or more, it gave 33 the right sign and 1 almost no shift, but it gave the smaller shift of Si–H in silicon the wrong sign. All are lines of O, C, Si, Ge or As, so no metal's line was checked, and none was measured at a lone defect in a bulk crystal. They are of the same bond at a surface, at an interface or in a film, where its strain, screening and charge differ. Our shift was too large in 13 of the 14 where our defect was charged (mostly O–H), and too small in 15 of the 22 where it was neutral. On 6 shifts between two forms of a guest, mostly in heavily doped or implanted samples, r²SCAN's mean miss was 2.55 eV (89%), with every sign right. Most of that miss is from two shifts in SiO₂ between forms of opposite charge, which it made about 2.5 times too large.", "known_error": "In our tests in r²SCAN, a cell about twice as large moved 35 shifts at 16 charged defects by a mean 0.02 eV (1.5% of their mean size) and at most 0.08, and 12 shifts at 6 neutral ones by a mean 0.04 eV (6%) and at most 0.15, at a deep defect in silicon. A cutoff of 600 eV with harder PAW files for the light elements moved 20 shifts by a mean 0.01 eV (0.7%). Like atoms' core levels in the perfect cells differ by up to 0.04 eV, and mostly by under 0.01, so a shift of under 0.1 eV means little. Searching 61 defects again, with three times the random moves, found a lower state at 7 of their 183 stable charges (4%).", "notes": ["Any electrons in the empty site are counted in its neighbours' Bader charges, and can be shared out unevenly among like atoms, so only their sum is reliable.", "In our test on one pair of gas molecules, the frozen core of this PAW file for B made the B 1s shift 7% larger than all-electron ΔSCF's in PySCF."], "lines": [{"line": "B 1s", "atom": "B3", "which": "the B whose bonds the defect changes most, or one of several such, which is on or near a site of its own, 1.5 Å from the nearest part of the defect", "neighbours_in_r²SCAN": "3 N at 1.55 Å", "Bader_charge_in_r²SCAN_e": 1.75, "against": "the line of B in the perfect crystal", "shift_eV": {"r²SCAN": -1.65, "HSE06": -1.54, "PBEsol": -1.56}, "agreement_between_methods": "The three methods agree on the sign. They span 0.11 eV, or 7% of their mean size.", "parts_in_r²SCAN_eV": {"initial_state": -0.73, "screening": -0.92}, "alignment_and_images_included_in_r²SCAN_eV": -1.14, "reference_sites_in_r²SCAN": [{"neighbours": "4 N at 1.56 Å", "Bader_charge_e": 2.19}]}, {"line": "N 1s", "atom": "N5", "which": "the N whose bonds the defect changes most, or one of several such, which is on or near a site of its own, 1.7 Å from the nearest part of the defect", "neighbours_in_r²SCAN": "3 B at 1.46 to 1.47 Å", "Bader_charge_in_r²SCAN_e": -2.2, "against": "the line of N in the perfect crystal", "shift_eV": {"r²SCAN": -3.65, "HSE06": -3.76, "PBEsol": -3.63}, "agreement_between_methods": "The three methods agree on the sign. They span 0.13 eV, or 4% of their mean size.", "parts_in_r²SCAN_eV": {"initial_state": -3.82, "screening": 0.17}, "alignment_and_images_included_in_r²SCAN_eV": -1.14, "reference_sites_in_r²SCAN": [{"neighbours": "4 B at 1.56 Å", "Bader_charge_e": -2.19}]}, {"line": "B 1s", "atom": "B14", "which": "of the B at and around the defect, the one with the largest initial-state shift, which is on or near a site of its own, 2.5 Å from the nearest part of the defect", "neighbours_in_r²SCAN": "4 N at 1.47 to 1.62 Å", "Bader_charge_in_r²SCAN_e": 2.2, "against": "the line of B in the perfect crystal", "shift_eV": {"r²SCAN": -1.79, "HSE06": -1.81, "PBEsol": -1.78}, "agreement_between_methods": "The three methods agree on the sign. They span 0.03 eV, or 2% of their mean size.", "parts_in_r²SCAN_eV": {"initial_state": -1.81, "screening": 0.02}, "alignment_and_images_included_in_r²SCAN_eV": -1.1, "reference_sites_in_r²SCAN": [{"neighbours": "4 N at 1.56 Å", "Bader_charge_e": 2.19}]}], "structure_in_r²SCAN": {"shape": "A 4-fold site of B is empty. A 4-fold site of N is empty. The two empty sites are 1.56 Å apart.", "largest_force_eV_per_Å": 0.02, "nearest_and_most_shifted_atoms": {"columns": "atom, x, y and z (Å from the defect's middle), Bader charge (e), and initial-state shift (eV; B 1s and N 1s) from its own site in the perfect crystal, or for one of the defect's own atoms from its reference", "rows": ["B1 1.354 0.417 -1.354 +1.75 -0.72", "B2 1.356 -1.354 0.418 +1.75 -0.73", "B3 -0.417 -1.354 -1.356 +1.75 -0.73", "N4 0.521 1.417 1.417 -2.20 -3.82", "N5 -1.418 -0.520 1.418 -2.20 -3.82", "N6 -1.417 1.417 -0.521 -2.20 -3.82", "B7 -0.487 -1.309 2.218 +2.20 -1.76", "B8 -2.218 -1.309 0.487 +2.20 -1.76", "B9 1.310 2.219 0.487 +2.20 -1.76", "B10 -0.487 2.219 -1.310 +2.20 -1.76", "B11 1.310 0.488 2.218 +2.20 -1.76", "B12 -2.219 0.488 -1.310 +2.20 -1.76", "B13 -2.217 0.421 2.217 +2.20 -1.81", "B14 -0.420 2.217 2.217 +2.20 -1.81", "B15 -2.217 2.217 0.420 +2.20 -1.81", "N16 0.449 -2.235 1.322 -2.21 -1.00"]}, "primitive_cell_Å": ["1.8049 -1.8049 0.0000", "-1.8049 0.0000 -1.8049", "1.8049 1.8049 0.0000"], "supercell_matrix": [[-3, 0, 3], [-3, 0, -3], [-3, -6, -3]], "nearest_image_Å": 10.8}, "run_times": ["r²SCAN relaxation in VASP, with core levels and a triplet's single point (214 atoms): 481 s on 16 vCPUs (Intel Xeon).", "r²SCAN relaxation of the perfect cell in VASP, with core levels (216 atoms): 154 s on 16 vCPUs (AMD EPYC).", "r²SCAN single point in VASP, and its Bader charges in critic2, 2 runs (214 to 216 atoms): 94 to 168 s each on 16 vCPUs (AMD EPYC, Intel Xeon).", "r²SCAN single points without a core hole and with each, in VASP, from a semilocal warm-up, 3 runs (214 to 216 atoms): 161 to 498 s each on 16 vCPUs (AMD EPYC).", "HSE06 single point without a core hole, in VASP, from a semilocal warm-up, 2 runs (214 to 216 atoms): 465 to 555 s each on 16 vCPUs (AMD EPYC, Intel Xeon).", "HSE06 single point with a core hole, in VASP, from a semilocal warm-up, 5 runs (214 to 216 atoms): 319 to 586 s each on 16 vCPUs (AMD EPYC, Intel Xeon).", "PBEsol single points without a core hole and with each, in VASP, from a semilocal warm-up, 3 runs (214 to 216 atoms): 101 to 316 s each on 16 vCPUs (AMD EPYC, Intel Xeon).", "PBEsol single point without a core hole, in VASP, from a semilocal warm-up (216 atoms): 150 s on 16 vCPUs (AMD EPYC)."]}